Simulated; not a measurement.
{"formula": "LaAg3Cl6", "space_group": "R-3", "property": "electric field gradients and quadrupole couplings", "method": {"name": "r²SCAN+rVV10", "program": "dft", "known_error": "In our tests on 74 crystals, 83 quadrupole couplings of various elements lay typically 10% from the measured ones, and within 25% four times in five, though small ones can be far off."}, "notes": ["The gradients are for atoms at rest. Vzz is the tensor's principal value of largest size. A coupling is the size of eQVzz/h, for the isotope's tabulated quadrupole moment Q (Stone, IAEA, INDC(NDS)-0833, 2021). A site's number counts its element's sites in the structure's order.", "The remaining notes are on the crystal's structure and ground state.", "r²SCAN+rVV10 puts Cu's and Ag's filled d levels too high, so such a compound's gap is typically 1 to 2 eV too narrow, and can close."], "structure": {"cell": {"a": 6.768, "c": 19.72}, "sites": [["Ag", "3a", 0, 0, 0], ["Ag", "6c", 0, 0, 0.3182], ["La", "3b", 0, 0, 0.5], ["Cl", "18f", 0.0039, 0.3478, 0.2543]], "relaxed_in": "r²SCAN+rVV10", "starting_structure": "a calculated one from the Alexandria database"}, "values": {"sites": {"Ag1": {"Vzz_1e21_V_per_m2": -0.67, "asymmetry": 0.0}, "Ag2": {"Vzz_1e21_V_per_m2": 2.18, "asymmetry": 0.0}, "La": {"Vzz_1e21_V_per_m2": -5.66, "asymmetry": 0.0, "isotope": "139La", "quadrupole_coupling_size_MHz": 28.2, "highest_NQR_line_MHz": 6.04}, "Cl": {"Vzz_1e21_V_per_m2": 2.6, "asymmetry": 0.65, "Vzz_axis": "towards a neighbouring La", "isotope": "35Cl", "quadrupole_coupling_size_MHz": 5.14, "highest_NQR_line_MHz": 2.74}}}, "ground_state": {"method": "r²SCAN+rVV10", "program": "dft", "energy_above_hull_meV_per_atom": 80, "magnetic_order": "none"}, "notes_on_the_results": {"notes": ["By Löwdin's projections, Cl's p orbital along the axis of Vzz holds 1.79 electrons, and the two across it 1.87 each on average. These counts move charge from anions to cations, so they compare only between sites with like neighbours, and to about 0.03 electron. In our tests an imbalance of under 0.2 electron followed the gradient poorly.", "The remaining notes are on the crystal's structure and ground state.", "The crystal's relaxation began in space group P-1 with 10 atoms in the primitive cell, and ended within 0.03 Å of the higher symmetry of space group R-3."]}, "run_times": {"this_property": ["r²SCAN+rVV10 single point with electric field gradients (10 atoms, 168 k-points): 15 s on 16 vCPUs (Intel Xeon).", "r²SCAN+rVV10 single point (10 atoms, 168 k-points): 9 s on 16 vCPUs (AMD EPYC).", "Together these used 6.4 vCPU-minutes."]}}